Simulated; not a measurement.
{"formula": "BaLa2ZnO5", "space_group": "I4/mcm", "property": "point defect", "of": {"defect": "Al on Zn's site"}, "method": {"name": "HSE06 supercell at one k-point, with the atoms held where r²SCAN left them after a search in PBEsol, and corrected for its size", "program": "VASP 6.6.1, with our DFT code for the band gap and the permittivities, and pydefect 0.10.1 for the correction", "known_error": "Twenty donors' levels were 0.13 eV from measured ones on average, but the eight deeper than 0.1 eV were 0.3 off and the worst 1.2."}, "notes": ["Charges from +1 to −1 were calculated, in a supercell of 72 atoms whose images lie 9.8 Å apart. There, at one mean-value k-point, away from Γ, VASP relaxed nine defect structures with PBEsol, and then, with r²SCAN, the best at each charge that the defect held. A relaxation stops, often at its first step in the second functional, once it is predicted to gain under 4 meV more in the first or 8 meV in the second, and that gain is counted. One that runs out of steps may have up to 50 meV left. The size correction (after Kumagai and Oba) uses a static permittivity of 25 to 34 by axis.", "Only the nearest neighbours are listed, so longer bonds may be left out.", "The remaining notes are on the crystal's structure and ground state.", "The gap in r²SCAN is typically 20 to 30% too narrow, by our tests."], "caution": "Some of these results are doubtful; see the notes after them.", "structure": {"cell": {"a": 6.905, "c": 11.588}, "sites": [["Ba", "4a", 0, 0, 0.25], ["La", "8h", 0.1747, 0.6747, 0], ["Zn", "4b", 0, 0.5, 0.25], ["O", "4c", 0, 0, 0], ["O", "16l", 0.1452, 0.6452, 0.3661]], "relaxed_in": "r²SCAN", "starting_structure": "a measured one from the Crystallography Open Database"}, "values": {"host_band_gap_eV": 4.65, "stable_charges": null, "transition_levels": [{"charges": "+1/0", "above_valence_band_eV": null, "below_conduction_band_eV": null}]}, "ground_state": {"method": "r²SCAN", "program": "our DFT code", "energy_above_hull_meV_per_atom": 0, "magnetic_order": "none"}, "notes_on_the_results": {"notes": ["VASP then ran HSE06 on two of the defect's structures and on the perfect cell, with the atoms held. Those are the states that were stable in r²SCAN or might become so, and the hybrid hasn't tested any other charge. The valence-band top is the perfect cell's highest level, moved by r²SCAN's step from its k-point to the true top, and the gap of 4.7 eV is HSE06's by our DFT code.", "The study in r²SCAN has these doubts. At a charge of 0 the electron settles on La, whose empty 4f levels r²SCAN puts too low, so that charge's energy and levels aren't settled. The hybrid ran only on its structures, so a level beside a charge of 0 isn't settled here either.", "As the Fermi level rises through the gap, the defect's charge seems to go from +1 to 0. (+1/0) is shallow: no deeper state of its electron was found, and a hydrogen-like model with a calculated band mass of 0.9 free-electron masses binds it by roughly 0.013 eV. No negative state was found to be stable in the gap (but no starting structure put a second electron into the first one's distortion).", "Counting from the valence-band top, the study from r²SCAN's energies, in the same gap, has (+1/0) at 4.39 eV. That study's energy at a charge of 0 isn't plain r²SCAN's, whose self-interaction tends to spread a carrier. The trapped electron's energy is taken from its orbital, as calculated in the same structure without that carrier. Not all of that study's levels are settled.", "At a charge of +1, it has 4 O at 1.78 Å, where Zn had 4 O at 1.95 Å.", "Much of the conduction-band bottom lies on La, whose 4f levels r²SCAN misplaces, so the defect's levels are less sure than usual. At a charge of −1 the extra electrons spread widely from each of the search's usual starting structures that settled in PBEsol, whose conduction band lies too low. So three distorted starting structures were relaxed again at a k-point where that band lies 0.55 eV higher. None gave a settled structure with those electrons localised in the gap. A DX centre isn't ruled out.", "HSE06 often makes so wide a gap too narrow, by a few tenths of an eV or, in the widest, by over 2 eV, so levels may lie further from one edge or both than is given, and one just inside the true gap may be missed."]}, "run_times": {"this_property": ["Our DFT code, r²SCAN single point (18 atoms, 32 k-points): 10 s on 4 vCPUs (AMD EPYC).", "Our DFT code, HSE06 single point with band energies (18 atoms, 16 k-points, bands at 1 k-point): 37 s on 16 vCPUs (AMD EPYC).", "Our DFT code, r²SCAN single point with band energies (18 atoms, 75 k-points, bands at 4 k-points): 11 s on 4 vCPUs (AMD EPYC).", "Our DFT code, r²SCAN DFPT Γ-point phonons, permittivity and Born charges with their ground state (18 atoms, 32 k-points, further k-points of its own for the field's response): 23 s on 16 vCPUs (AMD EPYC).", "pydefect, finite-size charge corrections, 16 runs: 2 to 4 s each on 4 vCPUs, summing to 44 s.", "Its runs, timed or not, include those on the perfect crystal, and the semilocal search for the defect's structures."]}}